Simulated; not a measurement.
{"formula": "Li2Po", "space_group": "Fm-3m", "property": "relaxed structure and formation energy", "method": {"name": "r²SCAN+rVV10", "program": "our DFT code", "known_error": "On compounds with a large volume per atom in our tests, it missed measured formation enthalpies by 0.06 eV per atom and volumes by 1.7% on average."}, "notes": ["A learned potential took the relaxation's first steps, and DFT finished it. No distortion of lower symmetry was looked for, except any that an order of spins or orbitals brings, so the crystal may be unstable against one.", "The values with spin–orbit coupling rest on a further run, with no atom moved. All the others leave it out. In our tests on six compounds, our DFT code and VASP differed by 0.01 eV per atom on average in the coupling's effect on the formation energy.", "The hull is built from a list of measured and predicted phases of these elements, in the same method. Most of those were relaxed by a learned potential and then loosely by DFT, which in a few left the potential's cell as it was.", "Without spin–orbit coupling, which lowers free atoms of Tl, Pb, Bi and Po, the cohesive energy is too high.", "The density takes Po's mass number as 209.", "Nearly all the compounds of Po from which the hull is built are copies of like elements' compounds, so a missing competing phase is likelier than usual.", "Polonium has no stable isotope, so this crystal is radioactive.", "Without spin–orbit coupling, the gap in r²SCAN+rVV10 of a compound of Pb, Bi or Po can be far wider than the real one, as it is in PbTe and Bi₂Te₃.", "With spin–orbit coupling a gap in r²SCAN+rVV10 is usually too narrow, so it needn't be nearer the real one than the gap without."], "structure": {"cell": {"a": 6.674}, "sites": [["Li", "8c", 0.25, 0.25, 0.25], ["Po", "4a", 0, 0, 0]], "relaxed_in": "r²SCAN+rVV10", "before_relaxation": {"source": "a guess, made by putting other elements into another crystal's structure, with its cell estimated from like compounds, by learned potentials and a fit to DFT's volumes", "space_group": "Fm-3m", "cell": {"a": 6.713}, "sites": [["Li", "8c", 0.25, 0.25, 0.25], ["Po", "4a", 0, 0, 0]]}}, "values": {"formation_energy_eV_per_atom": -0.981, "energy_above_hull_meV_per_atom": 0, "cohesive_energy_eV_per_atom": 2.88, "band_gap_eV": 2.5, "gap_is_direct": false, "least_direct_gap_eV": 2.54, "density_g_per_cm3": 4.98, "volume_Å3_per_atom": 24.77, "magnetic_order": "none", "formation_energy_with_spin_orbit_eV_per_atom": -0.901, "band_gap_with_spin_orbit_eV": 1.76, "least_direct_gap_with_spin_orbit_eV": 1.82, "dimensions_of_bonding": 3, "is_polar": false, "nearest_neighbours_Å": {"Li–Po": 2.89}, "neighbours": {"Li": "4 Po at 2.89 Å and 6 Li at 3.34 Å", "Po": "8 Li at 2.89 Å [cube]"}, "lowest_mixture_of_other_formulas": [{"formula": "Li5Po2", "space_group": "Ibam", "share_of_atoms": 0.583, "formation_energy_eV_per_atom": -0.72, "structure_is_by_analogy": true}, {"formula": "Li3Po2", "space_group": "C2/c", "share_of_atoms": 0.417, "formation_energy_eV_per_atom": -0.816, "structure_is_by_analogy": true}], "energy_above_that_mixture_meV_per_atom": -221}, "notes_on_the_results": {"notes": ["The formation energy is relative to bcc Li and simple cubic Po.", "Another structure of this formula, one built by analogy with a form of Rb₂Te, in space group Pnma, lies 34 meV per atom above the crystal.", "The relaxed crystal is itself among the listed phases, one built by analogy with a form of Li₂Te.", "No moments survive from a start with parallel spins.", "The band gap is indirect, from Γ to X. The least direct gap lies at Γ."]}, "run_times": {"relaxation_and_ground_state": ["The learned potential PET-MAD, first guess at the structure, which DFT may not use (3 atoms): 7 s on 4 vCPUs (AMD EPYC).", "Our DFT code, r²SCAN+rVV10 single point, 3 runs (3 atoms): from 4 s (5×5×5 k-mesh) to 14 s (5×5×5 k-mesh, spin-polarised) on 4 vCPUs (Intel Xeon), summing to 23 s.", "Our DFT code, r²SCAN+rVV10 relaxation (3 atoms, 5×5×5 k-mesh, 8 steps): 22 s on 4 vCPUs (Intel Xeon).", "Our DFT code, r²SCAN+rVV10 single point with band energies, 3 runs (3 atoms, 5×5×5 k-mesh): from 4 s (bands at 11 k-points) to 5 s (bands at 6 k-points) on 4 vCPUs (Intel Xeon), summing to 14 s.", "Our DFT code, r²SCAN+rVV10+SOC single point with band energies, 2 runs (3 atoms, 5×5×5 k-mesh): 15 s (bands at 8 k-points) and 36 s (with a search for the band edges over many further k-points) on 4 vCPUs (Intel Xeon).", "Together these used 7.8 vCPU-minutes."]}}